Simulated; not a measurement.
{"formula": "CsRb3P2O7", "space_group": "C2/m", "property": "relaxed structure and formation energy", "method": {"name": "r²SCAN", "program": "dft", "known_error": "On oxides and halides in our tests, it missed measured formation enthalpies by 0.07 eV per atom and volumes by 1% on average. Its competing phases and elements may have used any of our builds. Put on one zero, their energies agreed within 0.13 meV per atom in nine of ten, but about one magnetic run in fifty ended in another state."}, "notes": ["A learned potential took the relaxation's first steps, and DFT finished it. No distortion of lower symmetry was looked for, except any that an order of spins or orbitals brings, so the crystal may be unstable against one.", "The hull is built from a list of measured and predicted phases of these elements, in the same method. Most of those were relaxed by a learned potential and then loosely by DFT, which in a few left the potential's cell as it was.", "A label such as Rb1 counts that element's sites, in the structure's order.", "The formation energy is relative to bcc Cs, bcc Rb, black P (measured enthalpies usually start from red P or else from white P, which lies higher) and O₂ molecules.", "Our list of phases has no other structure of this formula, so none was compared.", "The gap in r²SCAN is typically 20 to 30% too narrow, by our tests."], "structure": {"cell": {"a": 10.385, "b": 6.55, "c": 7.264, "beta": 105.52}, "sites": [["Cs", "2a", 0, 0, 0], ["Rb", "2c", 0, 0, 0.5], ["Rb", "4i", 0.3255, 0, 0.2982], ["P", "4i", 0.3783, 0, 0.8004], ["O", "2b", 0, 0.5, 0], ["O", "4i", 0.2486, 0, 0.8583], ["O", "8j", 0.0995, 0.3081, 0.3063]], "relaxed_in": "r²SCAN", "before_relaxation": {"source": "a calculated one from the Open Quantum Materials Database", "space_group": "C2/m", "cell": {"a": 10.299, "b": 6.475, "c": 7.222, "beta": 105.35}, "sites": [["Cs", "2a", 0, 0, 0], ["Rb", "2c", 0, 0, 0.5], ["Rb", "4i", 0.326, 0, 0.2987], ["P", "4i", 0.375, 0, 0.8006], ["O", "2b", 0, 0.5, 0], ["O", "4i", 0.2449, 0, 0.8642], ["O", "8j", 0.1039, 0.3046, 0.3082]]}}, "values": {"formation_energy_eV_per_atom": -2.398, "energy_above_hull_meV_per_atom": 13, "cohesive_energy_eV_per_atom": 4.67, "band_gap_eV": 5.25, "gap_is_direct": false, "least_direct_gap_eV": 5.28, "density_g_per_cm3": 3.93, "volume_Å3_per_atom": 18.31, "magnetic_order": "none", "dimensions_of_bonding": 3, "is_polar": false, "nearest_neighbours_Å": {"P–O": 1.52, "Rb–O": 2.81, "Cs–O": 2.98}, "neighbours": {"Cs": "8 O (4 at 2.98, 2 at 3.02 and 2 at 3.27 Å) [distorted CsO₈ hexagonal bipyramid]", "Rb1": "6 O (4 at 2.81 and 2 at 3.14 Å) [RbO₆ octahedron, uneven bonds, angles 85 to 95°]", "Rb2": "10 O at 3.04 to 3.48 Å and 1 Cs at 3.49 Å", "P": "4 O (1 at 1.52, 2 at 1.53 and 1 at 1.65 Å)", "O1": "2 P at 1.65 Å (180° apart), 2 Rb at 3.17 Å and 2 Cs at 3.27 Å", "O2": "1 P at 1.52 Å, 1 Cs at 3.02 Å and 4 Rb (1 at 3.08, 1 at 3.14 and 2 at 3.48 Å)", "O3": "1 P at 1.53 Å, 4 Rb at 2.81 to 3.11 Å and 1 Cs at 2.98 Å"}, "shortest_distances_of_other_pairs_Å": {"Rb–P": 3.34, "Cs–P": 3.67, "Rb–Rb": 3.84}, "lowest_mixture_of_other_formulas": [{"formula": "Rb4P2O7", "space_group": "P6_3/mmc", "share_of_atoms": 0.75, "formation_energy_eV_per_atom": -2.411, "structure_is_by_analogy": true}, {"formula": "Cs4P2O7", "space_group": "P6_3/mmc", "share_of_atoms": 0.25, "formation_energy_eV_per_atom": -2.413, "structure_is_by_analogy": true}], "energy_above_that_mixture_meV_per_atom": 13}, "notes_on_the_results": {"notes": ["Through its 4 O, P shares a corner with 1 P (P–O–P 180°). That count leaves out Cs and Rb.", "No moments survive from a start with parallel spins.", "The band gap is indirect, from the zone-boundary point k = (0, 0, 0.5) to Γ. The least direct gap lies at Γ. Here k is in the reciprocal axes of the conventional cell."]}, "run_times": {"relaxation_and_ground_state": ["The learned potential PET-MAD, first guess at the structure, which DFT may not use (13 atoms): 12 s on 4 vCPUs (AMD EPYC).", "r²SCAN single point, 2 runs (13 atoms): 10 s (48 k-points, spin-polarised) and 11 s (180 k-points) on 4 vCPUs (AMD EPYC).", "r²SCAN relaxation (13 atoms, 48 k-points, 6 steps): 9 s on 16 vCPUs (Intel Xeon).", "r²SCAN single point with band energies (13 atoms, 48 k-points, bands at 90 k-points): 5 s on 16 vCPUs (AMD EPYC).", "r²SCAN single point with band energies (13 atoms, 48 k-points, bands at 20 k-points): 6 s on 4 vCPUs (AMD EPYC).", "Together these used 6.3 vCPU-minutes."]}}